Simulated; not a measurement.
{"material": "amorphous Si₇₁Al₁₆B₁₃ oxynitride with 33% N", "family": "silicate glasses and oxynitrides", "design": {"base": "Si", "second": "B", "second_percent": 13, "third": "Al", "third_percent": 16, "fourth": null, "fourth_percent": 0, "nitrogen": 33}, "nominal_atomic_percent": {"Al": 6.17, "B": 5.01, "N": 20.27, "O": 41.15, "Si": 27.39}, "method": "One cell of this glass, which learned potentials quenched from the melt and DFT then relaxed. One cell's values scatter about the glass's. Springs kept the hot anions from pairing. So fast a quench leaves more disorder than a real glass has, and the composition may really crystallise or unmix. VASP then calculated the cells in r²SCAN+rVV10 at one k-point, without spin. A cell counts as relaxed if no force is over 0.15 eV/Å. A learned potential proposes how the ions follow a strain or a field, and directions in which it slides are pinned. That can leave one cell's modulus a fifth too high. The moduli are Voigt's averages, an upper bound. Neighbours are counted within 1.32 times the cation's usual distance to its three nearest anions, and their means are over the cations. The mean bond length averages each kind of bond's median. The formation energy is from the elements' crystals and molecules, whose runs had their own cutoff and k-meshes, with no correction. The electrons' responses are plain r²SCAN's. The spectrum is of independent electrons on a finer mesh, with the empty bands raised by HSE06's shift. Tauc's line is fitted where α is 30,000 to 200,000 per cm, and no gap is given where it ends well below the cells' lowest transitions. The index is at 633 nm, from ε∞ in a finite field, with that spectrum's dispersion.", "check_against_measurements": {"summary": "Against measurements on dense films and bulk glasses of oxides and oxynitrides, this method's mean error, and its root-mean-square error in a change, were: density 1% low and 5% (45 cases); Young's modulus 18% low and 21% (29 cases); index 1% high and 3% (34 cases); dielectric constant κ 3% low and 37% (76 cases); Tauc gap 13% low and 23% (31 cases, and 1 with no value). Over amorphous materials of all sorts, they were 1% high and 2% for 50 bond lengths, and 1% high and 13% for 53 coordination numbers. No formation energy or thermal conductivity was compared.", "properties": {"density": {"bar": "met", "least_change_taken_as_resolved": "12%"}, "Young's modulus": {"bar": "missed, with an error in a change of 21% (23% among films), against a bar of 11% and 64% for predicting no change", "least_change_taken_as_resolved": "26%"}, "refractive index": {"bar": "missed, with an error in a change of 4.1% among films, against a bar of 3.5% and 19% for predicting no change", "least_change_taken_as_resolved": "7%"}, "dielectric constant κ": {"bar": "missed, with an error in a change of 37% (45% among films), against a bar of 15% and 90% for predicting no change", "least_change_taken_as_resolved": "57%"}, "Tauc gap": {"bar": "missed, with an error in a change of 23%, against a bar of 9% and 39% for predicting no change", "least_change_taken_as_resolved": "26%"}, "mean bond length": {"bar": "missed, with an error in a change of 2.7% among films, against a bar of 2% and 22% for predicting no change", "least_change_taken_as_resolved": "4%"}, "mean coordination number": {"bar": "missed, with an error in a change of 13% (15% among films), against a bar of 10% and 69% for predicting no change", "least_change_taken_as_resolved": "17%"}}}, "caution": "Some of these results are doubtful; see the notes after them.", "atoms_in_the_cell": {"Al": 7, "B": 5, "N": 20, "O": 42, "Si": 27}, "density_g_per_cm3": 2.449, "youngs_modulus_gpa": 111.284, "mean_coordination": 3.897, "mean_bond_length_angstrom": 1.676, "formation_energy_ev_per_atom": -2.247, "bulk_modulus_gpa": 64.936, "shear_modulus_gpa": 45.82, "failures": [], "structure_from_the_learned_potential": {"cubic_cell_side_angstrom": 10.987, "positions_angstrom": {"Al": [[1.658, 3.452, 0.366], [3.801, 4.405, 4.824], [10.326, 9.329, 7.837], [4.578, 7.584, 10.299], [5.774, 5.497, 3.064], [1.945, 0.043, 7.9], [6.802, 5.253, 9.246]], "B": [[5.914, 8.098, 1.885], [8.164, 7.668, 3.199], [2.173, 6.282, 0.244], [3.038, 7.776, 3.159], [9.109, 6.915, 8.996]], "N": [[5.931, 2.318, 0.741], [3.17, 6.39, 10.186], [2.749, 8.861, 2.316], [2.821, 0.537, 9.474], [5.462, 9.288, 2.587], [7.842, 0.4, 5.144], [8.536, 9.066, 3.444], [7.289, 3.479, 9.366], [3.977, 0.054, 1.098], [9.068, 9.752, 6.5], [0.161, 2.99, 1.34], [0.621, 1.477, 8.275], [4.184, 7.561, 4.109], [3.518, 10.853, 4.043], [2.12, 5.067, 1.037], [6.681, 7.263, 3.009], [1.405, 4.312, 3.666], [2.64, 5.672, 5.608], [10.12, 1.498, 6.039], [2.428, 3.62, 9.563]], "O": [[5.708, 6.833, 9.02], [8.596, 2.659, 1.212], [6.787, 4.483, 2.135], [3.372, 2.76, 5.1], [10.534, 10.503, 4.046], [5.584, 7.467, 0.77], [3.99, 4.964, 3.066], [1.79, 9.747, 0.067], [1.296, 7.279, 0.578], [8.276, 6.162, 9.577], [9.091, 6.672, 3.243], [2.1, 6.788, 3.141], [6.48, 5.368, 7.251], [5.207, 4.568, 10.156], [9.645, 3.395, 7.909], [0.382, 1.923, 3.724], [0.791, 3.679, 6.358], [9.885, 10.4, 9.152], [9.914, 7.641, 8.391], [9.393, 1.847, 9.992], [4.027, 5.095, 7.945], [4.194, 9.215, 10.06], [10.789, 5.853, 5.206], [5.614, 4.907, 4.862], [7.219, 3.033, 5.81], [3.376, 10.717, 6.835], [2.349, 8.613, 5.493], [6.596, 8.875, 5.26], [8.112, 1.256, 7.826], [9.469, 0.378, 1.821], [1.02, 9.576, 7.758], [8.185, 5.419, 5.273], [4.33, 2.085, 2.853], [1.396, 0.235, 5.543], [10.888, 9.071, 1.868], [3.212, 2.388, 0.47], [0.206, 0.868, 0.053], [7.067, 2.187, 3.281], [4.811, 2.206, 9.273], [9.763, 4.087, 3.544], [4.481, 7.377, 6.67], [5.426, 1.317, 5.149]], "Si": [[6.933, 4.597, 5.816], [4.055, 1.498, 4.351], [5.697, 8.38, 4.02], [9.492, 5.492, 4.292], [5.89, 2.997, 10.167], [6.921, 1.727, 4.801], [3.917, 10.102, 2.508], [8.824, 0.496, 6.551], [0.152, 3.336, 2.989], [4.433, 1.667, 1.314], [1.136, 4.892, 5.314], [3.257, 7.262, 5.558], [3.228, 10.369, 10.62], [2.37, 5.266, 2.653], [3.232, 2.111, 9.707], [8.069, 9.691, 5.068], [1.359, 8.752, 1.231], [7.162, 2.923, 1.852], [3.559, 4.884, 9.514], [0.085, 0.809, 4.82], [9.972, 1.73, 0.889], [9.844, 10.029, 2.674], [2.698, 10.239, 5.477], [10.66, 0.761, 9.516], [10.887, 2.556, 7.173], [8.537, 2.535, 8.755], [5.073, 6.266, 7.621]]}}, "structure_relaxed_by_dft": {"cubic_cell_side_angstrom": 10.981, "positions_angstrom": {"Al": [[1.656, 3.451, 0.365], [3.794, 4.406, 4.83], [10.335, 9.311, 7.834], [4.581, 7.584, 10.291], [5.766, 5.493, 3.06], [1.951, 0.049, 7.889], [6.8, 5.247, 9.257]], "B": [[5.902, 8.104, 1.887], [8.159, 7.658, 3.195], [2.175, 6.284, 0.241], [3.033, 7.775, 3.155], [9.135, 6.899, 8.983]], "N": [[5.927, 2.308, 0.739], [3.175, 6.384, 10.182], [2.753, 8.858, 2.306], [2.811, 0.542, 9.466], [5.461, 9.294, 2.592], [7.826, 0.389, 5.159], [8.523, 9.064, 3.435], [7.289, 3.469, 9.365], [3.972, 0.059, 1.09], [9.07, 9.737, 6.506], [0.153, 3.001, 1.335], [0.622, 1.473, 8.264], [4.176, 7.567, 4.109], [3.511, 10.85, 4.039], [2.112, 5.07, 1.035], [6.677, 7.248, 3.013], [1.392, 4.318, 3.668], [2.633, 5.675, 5.612], [10.1, 1.504, 6.029], [2.415, 3.618, 9.559]], "O": [[5.71, 6.823, 9.021], [8.591, 2.655, 1.209], [6.78, 4.467, 2.146], [3.358, 2.762, 5.104], [10.508, 10.51, 4.044], [5.569, 7.465, 0.773], [3.979, 4.974, 3.072], [1.79, 9.75, 0.066], [1.296, 7.282, 0.571], [8.288, 6.149, 9.544], [9.096, 6.669, 3.239], [2.091, 6.791, 3.14], [6.479, 5.349, 7.251], [5.206, 4.556, 10.147], [9.644, 3.391, 7.918], [0.385, 1.923, 3.709], [0.788, 3.671, 6.352], [9.901, 10.386, 9.151], [9.961, 7.624, 8.407], [9.399, 1.834, 10.004], [4.026, 5.086, 7.941], [4.188, 9.211, 10.041], [10.776, 5.855, 5.217], [5.608, 4.908, 4.862], [7.235, 3.034, 5.793], [3.376, 10.746, 6.822], [2.351, 8.618, 5.5], [6.601, 8.851, 5.263], [8.118, 1.245, 7.838], [9.461, 0.375, 1.8], [1.035, 9.574, 7.749], [8.175, 5.441, 5.271], [4.316, 2.09, 2.854], [1.391, 0.246, 5.529], [10.888, 9.074, 1.873], [3.208, 2.39, 0.47], [0.232, 0.879, 0.055], [7.058, 2.146, 3.267], [4.8, 2.204, 9.26], [9.745, 4.076, 3.561], [4.484, 7.367, 6.668], [5.417, 1.328, 5.151]], "Si": [[6.934, 4.597, 5.808], [4.043, 1.5, 4.355], [5.695, 8.373, 4.018], [9.486, 5.495, 4.291], [5.887, 2.983, 10.157], [6.916, 1.721, 4.8], [3.914, 10.104, 2.502], [8.817, 0.485, 6.559], [0.142, 3.341, 2.986], [4.428, 1.67, 1.315], [1.13, 4.893, 5.317], [3.254, 7.261, 5.557], [3.228, 10.367, 10.603], [2.355, 5.268, 2.651], [3.221, 2.113, 9.694], [8.067, 9.678, 5.073], [1.362, 8.752, 1.23], [7.156, 2.91, 1.851], [3.553, 4.877, 9.508], [0.076, 0.819, 4.813], [9.971, 1.734, 0.879], [9.828, 10.025, 2.671], [2.694, 10.242, 5.472], [10.677, 0.754, 9.514], [10.879, 2.551, 7.167], [8.54, 2.527, 8.765], [5.075, 6.257, 7.62]]}}, "notes_on_the_results": {"known_limit": "Over the 6 cells of amorphous Si₇₁Al₁₆B₁₃ oxynitride with 33% N, 4 of the 30 B atoms have only two neighbours. The learned potential's fast quench often leaves such atoms, so boron's coordination here, and the properties that depend on it, needn't be a real glass's."}, "run_times": ["melt and quench on the learned potential PET-MAD-S 1.6 (with VASP's single points, to correct its pressure), 6 runs (96 to 101 atoms): 3,994 to 7,881 s each on 4 vCPUs (AMD EPYC, Intel Xeon).", "r²SCAN+rVV10 relaxation in VASP, 6 runs (96 to 101 atoms): 252 to 563 s each on 16 vCPUs (AMD EPYC).", "r²SCAN response to a field in VASP, 4 runs (96 to 101 atoms): 534 to 1,201 s each on 16 vCPUs (AMD EPYC, Intel Xeon).", "r²SCAN+rVV10 force constants in VASP, 4 runs (96 to 101 atoms): 509 to 1,004 s each on 16 vCPUs (AMD EPYC).", "r²SCAN+rVV10 elastic constants in VASP, 6 runs (96 to 101 atoms): 717 to 1,686 s each on 16 vCPUs (AMD EPYC, Intel Xeon).", "HSE06 levels in VASP, 4 runs (96 to 101 atoms): 95 to 133 s each on 16 vCPUs (AMD EPYC, Intel Xeon).", "r²SCAN optical spectrum in VASP, 4 runs (96 to 101 atoms): 408 to 661 s each on 16 vCPUs (AMD EPYC)."]}